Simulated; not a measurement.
{"formula": "RaNiF4", "space_group": "Cmc2_1", "property": "magnetic ground state among collinear orders", "method": {"name": "r²SCAN+U (U = 2.4 eV on Ni)", "program": "dft", "known_error": "On oxides and halides with a U in our tests, it told rightly whether a magnet has a net moment or is an antiferromagnet in 158 of 184, missed measured ordered moments by 0.3 μB on average, and gave an order to 10 of 11 that really have none."}, "notes": ["The moments are spins alone, and a site's is that within a sphere whose radius is about 0.4 of its atom's shortest bond.", "A label such as F2 counts that element's sites, in the structure's order.", "The values with spin–orbit coupling rest on a further run, with no atom moved and the spins started along c. All the others leave it out.", "Nearly all the compounds of Ra from which the hull is built are copies of like elements' compounds, so a missing competing phase is likelier than usual.", "In our tests on five chlorides and bromides, the gap in r²SCAN with a U was up to 1.5 eV too narrow. We have tested no fluoride, whose gap may be several eV too narrow."], "caution": "Some of these results are doubtful; see the notes after them.", "structure": {"cell": {"a": 4.239, "b": 14.395, "c": 5.881}, "sites": [["Ra", "4a", 0, 0.1381, 0], ["Ni", "4a", 0, 0.4077, 0.012], ["F", "4a", 0, 0.0827, 0.5117], ["F", "4a", 0, 0.3077, 0.2362], ["F", "4a", 0, 0.3179, 0.7648], ["F", "4a", 0, 0.491, 0.2838]], "relaxed_in": "r²SCAN+U (U = 2.4 eV on Ni)", "starting_structure": "a guess, made by putting other elements into another crystal's structure, with its cell estimated from like compounds, by learned potentials and a fit to DFT's volumes"}, "values": {"magnetic_order": "antiferromagnetic", "kind_of_order_is_decided_in_this_method": true, "net_moment_μB_per_formula_unit": 0.0, "site_moments_μB": {"Ni": [1.72, -1.72], "F2": [0.03, -0.03], "F3": [0.03, -0.03]}, "with_spin_orbit": {"sizes_of_spin_moments_μB": {"Ni": 1.72}}, "without_it_on_the_same_k_points": {"sizes_of_spin_moments_μB": {"Ni": 1.72}}, "list_of_orders": [{"order": "the ground state's order (spins opposed in all of the Ni–Ni pairs at 3.96 Å, all at 4.25 Å, none at 5.80 Å, half at 5.85 Å and none at 5.89 Å)", "energy_meV_per_magnetic_atom": -34}, {"order": "spins opposed in half of the Ni–Ni pairs at 3.96 Å, all at 4.25 Å, half at 5.80 Å, half at 5.85 Å and all at 5.89 Å", "energy_meV_per_magnetic_atom": -26}, {"order": "spins opposed in all of the Ni–Ni pairs at 3.96 Å, none at 4.25 Å, all at 5.80 Å, none at 5.85 Å and none at 5.89 Å", "energy_meV_per_magnetic_atom": -18.0}, {"order": "spins opposed in all of the Ni–Ni pairs at 3.96 Å, none at 4.25 Å, all at 5.80 Å, all at 5.85 Å and none at 5.89 Å", "energy_meV_per_magnetic_atom": -18.0}, {"order": "parallel spins", "energy_meV_per_magnetic_atom": 0}]}, "ground_state": {"method": "r²SCAN+U", "program": "dft", "energy_above_hull_meV_per_atom": 4}, "notes_on_the_results": {"notes": ["By their coarse meshes of k-points, the list's energies can be several meV off.", "The crystal's relaxation moved far from the starting structure.", "Spins are opposed in all of the Ni–Ni pairs at 3.96 Å and in all at 4.24 Å. The spins form alternating (112) layers, 2.4 Å apart. The pairs that F bridges at over 140° are Ni–F–Ni at 3.96 Å (170°) and 4.24 Å (173°), all opposed.", "This is the lowest state found from nine collinear starts. The list's distances and energies, per Ni, are from rougher runs with fewer k-points, on the structure relaxed from parallel spins. With the two compared states relaxed and with the full k-points, this state lies 36 meV per Ni below parallel spins. The list leaves out further states, from −17.0 up."]}}